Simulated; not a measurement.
{"formula": "Ca2AlRhO6", "space_group": "C2/m", "property": "plasma frequency and Fermi velocity", "method": {"name": "r²SCAN", "program": "The DFT code and BoltzTraP2 26.3.1", "known_error": "In our tests on 28 metals, its plasma frequencies missed the measured ones by 13% in the median and were mostly too high, most of all in the magnets Fe and FeSn, at 1.7 and 2.6 times the measured."}, "notes": ["BoltzTraP2 interpolated the bands from 1305 irreducible k-points. The sums over the Fermi surface are at 300 K, without spin–orbit coupling. The plasma frequency is Drude's, unscreened. All electrons are taken to have one mean free path λ, which isn't calculated. Correlations that make electrons heavier are left out.", "These are the figures of the magnetic order that is given, and can change much with that order.", "The remaining notes are on the crystal's structure and ground state.", "Without a U, r²SCAN can turn an insulating oxide or halide with moments into a metal.", "r²SCAN can give a metal moments that are too large, or that the real one lacks, and can choose the wrong order."], "caution": "The crystal's structure or ground state is in some doubt; see the notes after the results.", "values": {"plasma_frequency_eV": 1.99, "rms_fermi_velocity_1e5_m_per_s": 2.21, "resistivity_times_mean_free_path_1e-16_ohm_m2": 29.6, "lowest_plasma_frequency_eV": 1.78, "highest_plasma_frequency_eV": 2.16, "resistivity_times_mean_free_path_along_best_axis_1e-16_ohm_m2": 26.5, "resistivity_times_mean_free_path_along_worst_axis_1e-16_ohm_m2": 35.5, "spin_polarisation_of_current_percent": -100}, "structure": {"cell": {"a": 9.208, "b": 5.317, "c": 5.376, "beta": 125.7}, "sites": [["Ca", "4i", 0.2507, 0, 0.7602], ["Al", "2a", 0, 0, 0], ["Rh", "2d", 0, 0.5, 0.5], ["O", "4i", 0.2455, 0, 0.3264], ["O", "8j", 0.0439, 0.246, 0.7981]], "relaxed_in": "r²SCAN", "starting_structure": "a calculated one from the Alexandria database"}, "ground_state": {"method": "r²SCAN", "program": "dft", "energy_above_hull_meV_per_atom": 36, "magnetic_order": "ferromagnetic"}, "notes_on_the_results": {"notes": ["The plasma frequency is 2.16 eV along b, 2.00 at 5° from [10−1] and 1.78 at 25° from the normal to the ab plane, with a root mean square of 1.99.", "The resistivity times λ is 26.5 × 10⁻¹⁶ Ω m² along b, 28.2 at 3° from [10−1] and 35.5 at 23° from the normal to the ab plane, with a harmonic mean of 29.6.", "The mean plasma frequency is 0.02 eV for the majority spin and 1.99 eV for the minority spin, which add in squares. In these sums the two spins have 0.00 and 0.33 states per eV and atom. With one relaxation time, the current's spin polarisation is 100%, in favour of the minority spin.", "The remaining notes are on the crystal's structure and ground state.", "The ground state leaves out spin–orbit coupling, which is strong on Rh, and can change or remove the moments, and with them the order and any gap."]}, "run_times": {"this_property": ["r²SCAN single point with band energies, 6 runs (10 atoms, 10×10×10 k-mesh, spin-polarised): from 24 s (bands at 205 k-points) to 29 s (bands at 320 k-points) on 16 vCPUs (AMD EPYC), summing to 2.7 min.", "BoltzTraP2, band interpolation and Boltzmann transport, 3 runs (10 atoms, 5 bands): from 4 s (205 irreducible k-points) to 8 s (1,305 irreducible k-points) on 4 vCPUs (AMD EPYC), summing to 17 s.", "Together these used 44 vCPU-minutes."]}}